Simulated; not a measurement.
{"formula": "CrPd6Zn5", "space_group": "Cmmm", "property": "relaxed structure and formation energy", "method": {"name": "r²SCAN", "program": "dft", "known_error": "On magnetic metals in our tests, it missed measured formation enthalpies by 0.08 eV per atom and volumes by 2% on average. Its competing phases and elements may have used any of our builds. Put on one zero, their energies agreed within 0.13 meV per atom in nine of ten, but about one magnetic run in fifty ended in another state."}, "notes": ["A learned potential took the relaxation's first steps, and DFT finished it. No distortion of lower symmetry was looked for, except any that an order of spins or orbitals brings, so the crystal may be unstable against one.", "The hull is built from a list of measured and predicted phases of these elements, in the same method. Most of those were relaxed by a learned potential and then loosely by DFT, which in a few left the potential's cell as it was.", "In our tests the cohesive energies of 22 transition metals missed by 0.4 eV per atom on average, and a compound carries its elements' errors in proportion.", "The states at the Fermi level are averaged over about 0.1 eV.", "A label such as Pd1 counts that element's sites, in the structure's order.", "Our list of phases has no other structure of this formula, so none was compared.", "r²SCAN puts the magnetic metals Cr, Fe and Co too low in energy beside many of their compounds, so one that has been made can seem unstable, most of all where that element is among its competing phases. In our tests, the formation energies of CoSb, Co₂P, Zr₂Co, HfCo₂, FeGe, FeSi and Cr₃Si lay about 0.1 to 0.2 eV per atom above measured ones, but those of Pt's alloys with Cr or Fe (CrPt₃, FePt, FePt₃ and Fe₃Pt) lay about as far below.", "r²SCAN can give a metal moments that are too large, or that the real one lacks, and can choose the wrong order."], "structure": {"cell": {"a": 4.103, "b": 12.273, "c": 6.728}, "sites": [["Cr", "2a", 0, 0, 0], ["Pd", "4l", 0, 0.5, 0.2576], ["Pd", "8n", 0, 0.1687, 0.2533], ["Zn", "2d", 0, 0, 0.5], ["Zn", "4i", 0, 0.3363, 0], ["Zn", "4j", 0, 0.3346, 0.5]], "relaxed_in": "r²SCAN", "before_relaxation": {"source": "a calculated one from the Alexandria database", "space_group": "Cmmm", "cell": {"a": 4.134, "b": 12.383, "c": 6.83}, "sites": [["Cr", "2a", 0, 0, 0], ["Pd", "4l", 0, 0.5, 0.2562], ["Pd", "8n", 0, 0.1682, 0.2521], ["Zn", "2d", 0, 0, 0.5], ["Zn", "4i", 0, 0.3369, 0], ["Zn", "4j", 0, 0.3342, 0.5]]}}, "values": {"formation_energy_eV_per_atom": -0.51, "energy_above_hull_meV_per_atom": 11, "cohesive_energy_eV_per_atom": 3.46, "band_gap_eV": 0.0, "states_at_fermi_level_per_eV_per_atom": 0.25, "unenhanced_sommerfeld_coefficient_mJ_per_K2_per_mol_of_atoms": 0.6, "density_g_per_cm3": 9.97, "volume_Å3_per_atom": 14.11, "magnetic_order": "antiferromagnetic", "kind_of_order_is_decided_in_this_method": true, "net_moment_μB_per_formula_unit": 0.0, "dimensions_of_bonding": 3, "is_polar": false, "nearest_neighbours_Å": {"Pd–Zn": 2.6, "Cr–Pd": 2.68}, "neighbours": {"Cr": "8 Pd (4 at 2.68 and 4 at 2.69 Å) and 4 Zn at 2.87 Å [cuboctahedron]", "Pd1": "6 Zn (2 at 2.60, 2 at 2.62 and 2 at 2.65 Å), 2 Cr at 2.69 Å and 4 Pd at 2.91 Å", "Pd2": "7 Zn at 2.63 to 2.67 Å, 1 Cr at 2.68 Å and 4 Pd (2 at 2.86 and 2 at 2.91 Å)", "Zn1": "8 Pd (4 at 2.62 and 4 at 2.65 Å) and 4 Zn at 2.89 Å [cuboctahedron]", "Zn2": "8 Pd (2 at 2.65 and 6 at 2.67 Å), 2 Cr at 2.87 Å and 2 Zn at 2.95 Å", "Zn3": "8 Pd (2 at 2.60, 2 at 2.63 and 4 at 2.64 Å) and 4 Zn (2 at 2.89 and 2 at 2.92 Å) [cuboctahedron]"}, "lowest_mixture_of_other_formulas": [{"formula": "PdZn", "space_group": "P4/mmm", "share_of_atoms": 0.833, "formation_energy_eV_per_atom": -0.596, "structure_is_from": "the Materials Project"}, {"formula": "CrPd", "space_group": "P4/mmm", "share_of_atoms": 0.167, "formation_energy_eV_per_atom": -0.149, "structure_is_by_analogy": true}], "energy_above_that_mixture_meV_per_atom": 11}, "notes_on_the_results": {"notes": ["The formation energy is relative to antiferromagnetic bcc Cr, fcc Pd (ferromagnetic in r²SCAN, unlike the real metal; the moments lower that metal by about 10 meV per Pd atom) and hcp Zn."]}, "run_times": {"relaxation_and_ground_state": ["The learned potential PET-OMat, first guess at the structure, which DFT may not use (12 atoms): 7 s on 4 vCPUs (Intel Xeon).", "r²SCAN single point (12 atoms, 48 k-points, spin-polarised): 19 s on 4 vCPUs (Intel Xeon).", "r²SCAN single point, 10 runs (spin-polarised): from 9 s (12 atoms, 320 k-points, light settings) to 56 s (24 atoms, 240 k-points) on 16 vCPUs (AMD EPYC), summing to 4.0 min.", "r²SCAN relaxation, 3 runs (spin-polarised): from 16 s (12 atoms, 216 k-points, 5 steps) to 80 s (24 atoms, 240 k-points, 4 steps) on 16 vCPUs (AMD EPYC), summing to 2.5 min.", "r²SCAN single point with band energies (24 atoms, 240 k-points, bands at 213 k-points, spin-polarised): 2.3 min on 16 vCPUs (AMD EPYC).", "Together these used 2.4 vCPU-hours."]}}